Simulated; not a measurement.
{"formula": "Mg2Pt9Cu", "space_group": "P4/mmm", "property": "optical response and colour of a metal", "method": {"name": "r²SCAN", "program": "dft", "known_error": "In our tests on 21 metals, its reflectance near 633 nm missed the measured one by 4 percentage points in the median, but by 19 to 28 in copper, TiN and AuAl₂, and in an earlier test by 38 in VN."}, "notes": ["The spectrum is that of independent particles, without local fields or spin–orbit coupling. The free electrons' damping isn't calculated, but taken as 0.1 eV. The transitions between bands are smeared by 0.1 eV, and their lifetimes, which would smooth peaks and dips, are left out.", "A reflectance is a flat surface's at normal incidence, and the colour is that of its mirror reflection in daylight. They and ε are means over polarisations. The film is free-standing and has that mean ε, and the sunlight is AM1.5G. The sphere is far smaller than the wavelength, and a value for a range is a mean over photon energy.", "The lowest plasmon is taken as the first energy at which ε₁ rises through zero with an ε₂ under 2, or under 5 if that zero is sharp. The strongest peak of energy loss can lie far higher. Over 8 eV ε₁ often grazes zero, so the plasmon can be many eV wide, and another zero could have counted. Its energy hasn't been tested against measurement."], "values": {"unscreened_plasma_energy_of_free_electrons_eV": 5.67, "least_unscreened_plasma_energy_over_polarisations_eV": 5.33, "polarisation_of_plasmon_and_onset": "none, as they are those of the mean ε", "lowest_plasmon_eV": 21.13, "interband_onset_eV": null, "reflectance_percent": {"450 nm": 63, "550 nm": 67, "633 nm": 71, "650 nm": 72}, "permittivity_at_633_nm": {"ε1": -16, "ε2": 21}, "interband_ε2": {"0.5 eV": 73, "0.75 eV": 56, "1 eV": 58, "1.25 eV": 37, "1.5 eV": 29, "2 eV": 20, "3 eV": 12, "5 eV": 4.4}, "plasmonic_quality_−ε1/ε2_at_633_nm": 0.73, "colour_CIELAB": {"L*": 86, "a*": 1, "b*": 4, "C*": 4}, "sunlight_absorbed_by_an_opaque_piece_percent": 27, "daylight_through_a_10_nm_film_percent": 21, "width_of_hyperbolic_range_eV": 0.0, "absorption_of_a_small_sphere_in_water_um2_per_um3": {"400 to 700 nm": 15, "700 to 1350 nm": 3.0}, "mean_interband_ε2_from_800_to_2500_nm": 48}, "structure": {"cell": {"a": 3.907, "c": 11.729}, "sites": [["Mg", "2g", 0, 0, 0.3312], ["Pt", "1c", 0.5, 0.5, 0], ["Pt", "2e", 0, 0.5, 0.5], ["Pt", "2h", 0.5, 0.5, 0.3318], ["Pt", "4i", 0, 0.5, 0.1628], ["Cu", "1a", 0, 0, 0]], "relaxed_in": "r²SCAN", "starting_structure": "a calculated one from the Alexandria database"}, "ground_state": {"method": "r²SCAN", "program": "dft", "energy_above_hull_meV_per_atom": 0, "magnetic_order": "none"}, "notes_on_the_results": {"notes": ["The free electrons' plasma energy is 5.67 eV (5.8 across c and 5.3 along c). The mean ε₁ first rises through zero at 7.22 eV, but with an ε₂ of 3.7 that is too damped to count as a plasmon. With such a loss a zero counts only if its width is under a fifth of its energy, and this one's width is 3.05 eV. The lowest zero that is sharp, or has little loss, is the plasmon at 21.13 eV.", "The mean ε₂ of the transitions between bands is already over 1 at 0.3 eV, the lowest energy that is looked at, so no onset is given. A clear window, in which it stays under 1 just above the plasmon, is looked for only where the plasmon lies under 5 eV.", "Between 0.5 and 5 eV, a small sphere of it in water absorbs with its most prominent peak at 4.88 eV, where its cross-section for each volume is 107 μm² per μm³ and ε is −2.2 + 4.4i. The sphere's plasmon needs ε₁ near −3.5 and a small ε₂.", "From 5.67 eV to 5.76 eV, ε₁ is negative for one polarisation and positive for another. But to count as hyperbolic it has to be larger in size than ε₂ in both, and no such range is 0.05 eV wide. Within that stretch it comes nearest at 5.72 eV, where ε is 0.05 + 4.9i across c and −0.17 + 4.9i along c."]}, "run_times": {"this_property": ["r²SCAN single point with independent-particle optics (12 atoms, 324 k-points, 162-point k-mesh for the optics, 203 bands, k·p interpolation between the k-points): 3.9 min on 4 vCPUs (AMD EPYC)."]}}